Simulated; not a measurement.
{"formula": "Rb2K2BeP2", "space_group": "R-3m", "property": "Bader charges", "method": {"name": "r²SCAN+rVV10, with Bader's analysis of the density", "program": "our DFT code", "known_error": "In our tests on over 100 crystals, our DFT code's and VASP's mean charges of an element differed by 0.01 e in the median, and by about 0.3 e at most, in perchlorates, where our DFT code's match a calculation with all the electrons."}, "notes": ["A Bader charge is not an oxidation state: in a salt it's usually smaller, and in an alloy it also counts how the atoms share the space.", "Our own script averages the atoms' charges, and gives any maximum of the density on a bond between two like atoms of a non-metal or metalloid to those atoms.", "The remaining notes are on the crystal's structure and ground state.", "The gap in r²SCAN+rVV10 is typically 20 to 30% too narrow, by our tests."], "structure": {"cell": {"a": 5.596, "c": 26.03}, "sites": [["Rb", "6c", 0, 0, 0.208], ["K", "6c", 0, 0, 0.3735], ["Be", "3a", 0, 0, 0], ["P", "6c", 0, 0, 0.0762]], "relaxed_in": "r²SCAN+rVV10", "starting_structure": "a calculated one, made by putting other elements into a structure from the Materials Project or the Crystallography Open Database and relaxing it with the learned potential PET-OMat"}, "values": {"mean_charges_e": {"Rb": 0.73, "K": 0.75, "Be": 1.5, "P": -2.23}, "mean_basin_volumes_Å3": {"Rb": 32.1, "K": 24.9, "Be": 4.2, "P": 54.8}}, "ground_state": {"method": "r²SCAN+rVV10", "program": "our DFT code", "energy_above_hull_meV_per_atom": 1, "magnetic_order": "none"}, "notes_on_the_results": {"notes": ["The basins leave out 3% of the cell, where the density is under 0.001 electrons per bohr³."]}, "run_times": {"this_property": ["Our DFT code, r²SCAN+rVV10 single point with Bader charges (7 atoms, 196 k-points): 15 s on 4 vCPUs (Intel Xeon)."]}}